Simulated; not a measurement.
{"formula": "SrVMoO6", "space_group": "P1", "property": "lattice thermal conductivity", "of": {"temperature_K": 300}, "method": {"name": "the phonons' Boltzmann equation with three-phonon, four-phonon and isotope scattering but none by spins, and wave-like tunnelling between branches, on forces from r²SCAN+U", "program": "The DFT code, phono3py 4.13 and FourPhonon 1.3, with our own scripts for the force constants", "known_error": "In our test of r²SCAN near 300 K on 44 crystals that are bonded in three dimensions, it lay typically 13% above single crystals' measured values and 50% above polycrystals', and one in ten was off by a factor of 2. None of those was a metal or a magnet, or held hydrogen."}, "notes": ["The crystal is taken as perfectly ordered, and any mixing of its elements on one kind of site, as in a solid solution, would usually lower the conductivity, and greatly if their masses differ widely.", "The conductivity is a mean over directions, for the perfect lattice as it is at 0 K, whether or not that survives to this temperature.", "The force constants were fitted to the forces in 294 randomly displaced supercells, with Born charges found by perturbation theory with PBEsol+U, on the crystal as relaxed in that, with a U of 4.38 eV on Mo and 2.4 eV on V.", "The forces are those of the ferromagnetic state that was calculated, at 0 K. Heat that the spins carry is left out, and so is their scattering of phonons. That scattering would lower the lattice's part, above all where the spins are disordered. In our test at 300 K, MnF₂, MnO and MnTe, and NiO and Fe₂O₃ with a U, came out at 0.7 to 1.4 times their measured conductivities, but Cr₂O₃ at 3.4 times.", "The strongest bonds set the cubic forces' share, which says little of a loosely held atom.", "The carriers' medians are weighted by the heat that each mode carries, and that of the free path needn't be the product of the other two. These medians follow whichever modes still carry the heat, so more scattering can raise them.", "Branches are counted from the lowest at each wavevector.", "The phonons' mesh has 1,089 wavevectors, and a listed mode's share of the heat is that of all its equivalent wavevectors together. The modes nearest Γ also stand for the longer waves that the mesh misses, so their shares, and those of the lowest frequencies, depend on the mesh.", "Tunnelling between branches is in the conductivity, and is left out of the shares of the heat and of the medians.", "The heat capacity and the diffusivity too are the vibrations' alone.", "Wavevectors q are in the reciprocal axes of the conventional cell.", "The remaining notes are on the crystal's structure and ground state.", "r²SCAN+U can choose the wrong magnetic order, or give one to a crystal that really has none.", "A U can give moments to a compound with one d electron that really has none, as it does the metal SrVO₃, and VO₂, whose ions really pair."], "caution": "Some of these results are doubtful; see the notes after them.", "values": {"conductivity_W_per_m_K": 3.1, "conductivity_by_axis_W_per_m_K": {"a": 3.8, "b": 3.6, "c": 1.9}, "principal_conductivities_W_per_m_K": [1.9, 3.6, 3.8], "isotopically_pure_conductivity_W_per_m_K": 3.1, "conductivity_in_100_nm_grains_W_per_m_K": 2.5, "conductivity_by_axis_within_one_100_nm_grain_W_per_m_K": {"a": 3.0, "b": 2.9, "c": 1.5}, "frequency_below_which_heat_is_carried_in_100_nm_grains_cm-1": {"50%": 66, "90%": 219}, "percent_of_heat_by_the_lowest_three_branches_in_100_nm_grains": 76, "lattice_thermal_diffusivity_mm2_per_s": 1.3, "isochoric_heat_capacity_MJ_per_m3_K": 2.3, "heat_carriers": {"median_free_path_nm": 19, "median_speed_km_per_s": 3.1, "median_lifetime_ps": 5.6, "percent_of_heat_capacity_that_carries_half_the_heat": 0.88}, "frequency_below_which_heat_is_carried_cm-1": {"50%": 57, "90%": 167}, "percent_of_heat_by_frequency_cm-1": {"0 to 50": 37, "50 to 100": 44, "100 to 150": 7, "150 to 200": 3, "200 to 250": 2, "250 to 300": 2, "over 300": 4}, "percent_of_heat_by_branch": {"1": 25, "2": 28, "3": 29, "4": 3, "5": 2, "6": 3, "7 to 27": 10}, "modes_that_carry_the_most_heat": [{"branch": 3, "at": "q = (1/11, −1/11, 0)", "equivalent_wavevectors": 2, "frequency_cm-1": 48, "speed_km_per_s": 6.6, "lifetime_ps": 21, "percent_of_heat": 3.6}, {"branch": 3, "at": "q = (0, 1/11, 0)", "equivalent_wavevectors": 2, "frequency_cm-1": 44, "speed_km_per_s": 6.4, "lifetime_ps": 18, "percent_of_heat": 2.8}, {"branch": 3, "at": "q = (1/11, 0, 0)", "equivalent_wavevectors": 2, "frequency_cm-1": 46, "speed_km_per_s": 6.6, "lifetime_ps": 15, "percent_of_heat": 2.6}, {"branch": 3, "at": "q = (0, 0, 1/9)", "equivalent_wavevectors": 2, "frequency_cm-1": 33, "speed_km_per_s": 4.5, "lifetime_ps": 26, "percent_of_heat": 2.3}, {"branch": 1, "at": "q = (0, 1/11, −1/9)", "equivalent_wavevectors": 2, "frequency_cm-1": 28, "speed_km_per_s": 3.4, "lifetime_ps": 31, "percent_of_heat": 1.3}, {"branch": 2, "at": "q = (1/11, 0, 0)", "equivalent_wavevectors": 2, "frequency_cm-1": 27, "speed_km_per_s": 4.0, "lifetime_ps": 18, "percent_of_heat": 1.1}, {"branch": 2, "at": "q = (0, 1/11, 0)", "equivalent_wavevectors": 2, "frequency_cm-1": 27, "speed_km_per_s": 3.9, "lifetime_ps": 18, "percent_of_heat": 1.1}, {"branch": 2, "at": "q = (1/11, −1/11, 0)", "equivalent_wavevectors": 2, "frequency_cm-1": 30, "speed_km_per_s": 3.7, "lifetime_ps": 20, "percent_of_heat": 1.1}], "heat_capacity_weighted_anharmonic_linewidth_percent_of_frequency": 3.6, "cubic_forces_at_classical_thermal_displacements_percent_of_harmonic": 16, "four_phonon_percent_of_heat_carrying_phonons_scattering": 7, "tunnelling_percent_of_conductivity": 11}, "structure": {"cell": {"a": 5.067, "b": 5.121, "c": 5.338, "alpha": 90.75, "beta": 91.43, "gamma": 118.07}, "sites": [["Sr", "1a", 0, 0, 0], ["V", "1a", 0.3291, 0.6701, 0.4457], ["Mo", "1a", 0.6563, 0.317, 0.5235], ["O", "1a", 0.0035, 0.3673, 0.678], ["O", "1a", 0.0034, 0.6081, 0.284], ["O", "1a", 0.3802, 0.0017, 0.6888], ["O", "1a", 0.4078, 0.3837, 0.2757], ["O", "1a", 0.6221, 0.6167, 0.6872], ["O", "1a", 0.6173, -0.0036, 0.2845]], "relaxed_in": "r²SCAN+U (U = 1 eV on V and 2.7 eV on Mo)", "starting_structure": "a calculated one from the Alexandria database"}, "ground_state": {"method": "r²SCAN+U", "program": "dft", "energy_above_hull_meV_per_atom": 94, "magnetic_order": "ferromagnetic", "kind_of_order_is_decided_in_this_method": false}, "notes_on_the_results": {"notes": ["Those differ slightly, which adds to the error of any difference between the runs, and can by itself fail a check.", "The direction of the lowest principal value lies 1° from the normal to a and b.", "The conductivity would be 7% higher without four-phonon scattering, and 1% higher in the relaxation-time approximation.", "Our own correction for the longest sound waves, which phono3py's mesh samples poorly, gives 12% of the conductivity.", "The grains' walls are taken to scatter every phonon. The conductivity in grains includes 0.35 W/(m K) of tunnelling, which was calculated again with the walls' scattering added to the modes' widths. The values by axis within one grain include tunnelling.", "Tunnelling isn't calculated again for the mean values without four-phonon scattering and with one isotope of each element, but is held at 0.35 W/(m K).", "By the fitted force constants, the lowest optical mode at Γ is 115 cm⁻¹, moving the atoms mostly along b, with 67% of its kinetic energy on Sr, 16% on O and 13% on Mo; and the lowest mode of the waves that double the cell, at q = (1/2, 0, 1/2), is 36 cm⁻¹, with 43% of its kinetic energy on Sr, 26% on O and 22% on Mo. Under 40 cm⁻¹ the fit can be off by tens of cm⁻¹, and can hide a weak instability. A mode can be low because its atoms are heavy, so these shares needn't show which atom is held most loosely.", "A separate calculation of its harmonic spectrum, by frozen waves, found no imaginary mode at its own wavevectors.", "The remaining notes are on the crystal's structure and ground state.", "The magnetic order is undecided, since the lowest states are too close to rank with confidence."]}, "run_times": {"this_property": ["Drawing of randomly displaced supercells: 3 s on 4 vCPUs (Intel Xeon).", "r²SCAN+U single point, 278 runs (spin-polarised): from 10 s (36 atoms, 12 k-points) to 1.7 min (45 atoms, 18 k-points) on 16 vCPUs, summing to 2.2 h.", "r²SCAN+U single point, 20 runs (27 atoms, 12 k-points, spin-polarised): 20 to 35 s each on 4 vCPUs (Intel Xeon), summing to 9.5 min.", "r²SCAN+U single point, 2 runs (spin-polarised): 59 s (27 atoms, 24 k-points) and 2.5 min (45 atoms, 16 k-points) on 16 vCPUs (Intel Xeon).", "PBEsol+U single point, 4 runs (9 atoms, spin-polarised): from 10 s (48 k-points, light settings) to 17 s (90 k-points) on 4 vCPUs (AMD EPYC), summing to 53 s.", "PBEsol+U search for the lowest filling of the orbitals, 2 runs (9 atoms, 3×3×3 k-mesh, spin-polarised, light settings): 8 to 15 s each on 4 vCPUs (AMD EPYC).", "PBEsol+U relaxation, 3 runs (9 atoms, spin-polarised): from 9 s (90 k-points, 8 steps) to 20 s (336 k-points, 2 steps) on 16 vCPUs (AMD EPYC), summing to 48 s.", "PBEsol+U single point with band energies, 3 runs (9 atoms, 336 k-points, spin-polarised): from 16 s (bands at 52 k-points) to 26 s (bands at 262 k-points) on 16 vCPUs (AMD EPYC), summing to 59 s.", "PBEsol+U DFPT permittivity and Born charges with their ground state (9 atoms, 180 k-points, further k-points of its own for the field's response, spin-polarised): 67 s on 16 vCPUs (Intel Xeon).", "phono3py and FourPhonon, phonon Boltzmann transport with three-phonon scattering and randomly sampled four-phonon processes, after a fit of force constants to given forces (9 atoms, 1,089 three-phonon q-points): 19 min on 16 vCPUs (AMD EPYC).", "Together these used 43 vCPU-hours."]}}